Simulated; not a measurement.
{"film": "amorphous In–Ga oxide (In:Ga = 2:1)", "atoms_in_a_cell": {"In": 48, "Ga": 24, "O": 108}, "method": "Plane-wave PAW calculations in our DFT code, on periodic amorphous cells of about 72 metal atoms, which a learned potential quenched and r²SCAN relaxed. The other methods are single points there, and the nuclei are at rest. DD-PBE0 has 1/ε∞ of exact exchange, and HISS is a double range-separated hybrid. DD-RSH-CAM has Thomas and Fermi's range here, counting the d shells, which isn't fitted to ε(q) as the published method's is. In the gaps that share is 0.259 and that range 1.28 Å⁻¹, while for ε∞ DD-PBE0's share is 1.11 over r²SCAN's ε∞ of the cell. The structures are from the one k-point (¼, ¼, ¼), and the levels and masses from a 2×2×2 mesh that includes Γ. Permittivities are by perturbation theory, with the field on a shifted 2×2×2 mesh. The middle of the smooth cutoff is at 540 eV, or 510 in the hybrids and 570 in TASK, and the ageing's trials were at 330.", "film's_making": "The film is modelled by 8 cubic, periodic and stoichiometric cells of 180 atoms, with no surface and no hydrogen of their own. A learned potential cooled each from a melt, at 10 K/ps from 1,900 to 700 K, at no pressure. r²SCAN relaxed the cells to zero pressure, though a cube keeps a shear stress of about 1 GPa, and aged them: it put a vacancy (neutral, and +2) or a proton at each O, or a hydride beside each metal atom, relaxed, undid that and relaxed again, and kept any form that was over 0.04 eV lower with no O–O or metal–metal bond. A wider search can still find lower ones. A sputtered or ALD film isn't made so, and its structure may differ.", "definitions": "The gap is from the highest filled level to the lowest empty one. The former is a localised tail state, so it isn't a Tauc gap. An edge's zero is the electrostatic potential within 0.5 Å of the O nuclei, less the free atom's, as a mean. It depends on the PAW datasets, so only changes between films in one method mean anything. Those aren't band offsets, since the zero moves with O's neighbours, as a core level does. The mass is the mean of three at the conduction band's minimum, with no carriers. The ions' part is harmonic and at fixed strain, and one soft mode can raise it greatly, so a film's is its cells' median. A metal atom is bonded to each O within 2.65 Å for In, 2.4 for Ga and 2.5 for Zn. The number of atoms that a state is spread over is the inverse of the sum of their shares' squares. Bragg strength is the mean of the three largest |⟨exp(ik·r)⟩|², and crystal-like atoms are counted by Steinhardt's q₆, each for the more ordered of the cations and the anions. A cell that passed 0.35 or 25% was dropped.", "known_errors": "In one cell of InGaZnO₄, Γ alone gave gaps within 0.05 eV (1.1%) of this mesh's in r²SCAN, TASK, HSE06, PBE0, DD-RSH-CAM and G₀W₀, and finer meshes raised r²SCAN's ε∞ by 0.4%. G₀W₀'s gap there, at Γ, was 21% wider from HSE06 than from r²SCAN. Before any ageing, eight cells of InGaZnO₄ that were three times as large had mean gaps at Γ 11 ± 4% narrower in r²SCAN and 7 ± 2% in HSE06 than eight of this size (with standard errors). So the gap isn't converged in size, probably since a larger cell holds a deeper tail state. In r²SCAN those cells were 1.3 ± 0.8% denser, and their mean bonds 0.1 to 0.2% longer. For ten cells drawn at random across the films, r²SCAN in VASP (at 600 eV, with its own PAW datasets) gave gaps at Γ 1.2 to 2.7% narrower than our DFT code's, and pressures of 0.8 to 1.1 GPa, which our DFT code's stiffnesses turn into 0.8 to 1.2% more volume. With harder datasets, at 750 eV and Γ alone, one of them had −0.6 GPa.", "lab_check": "Against measured films, r²SCAN's densities of InGaZnO₄, In₂O₃ and Ga₂O₃ were 2.3% off and the peaks of six bond lengths 0.9% (root mean squares), within our bars of 5 and 2%. Ten measured gaps, of eight compositions from In:Ga:Zn 1:0:1 to Ga₂O₃, were compared with the nearest of ours. On average HSE06's were 21% too narrow, which misses our bar of 15%, r²SCAN's 56%, TASK's 25% and those of G₀W₀ on r²SCAN 6%, while HISS's were 8% too wide, DD-PBE0's 9% and DD-RSH-CAM's 34%. A measured gap is an extrapolated onset, which leaves out the tail states that set these. HSE06's changes with composition were off by 18% of the measured changes (0.14 eV), within our bar of 50%. With no bar set, for InGaZnO₄ and Ga₂O₃ the root of DD-PBE0's ε∞ was 3 to 5% under the refractive index at 620 to 980 nm, and that ε∞ with the ions' part was 1 and 10% over the static permittivity. The masses and edges weren't checked.", "cell": 7, "structure_in_r²SCAN": {"cube's_side_Å": 13.2072, "positions_Å": ["In 7.844 11.483 1.174", "In 4.834 5.850 4.598", "In 8.530 2.780 8.699", "In 5.431 5.680 0.397", "In 2.768 8.228 13.173", "In 6.313 8.764 12.374", "In 0.401 6.666 10.402", "In 8.722 9.503 10.199", "In 3.410 2.915 2.275", "In 7.123 2.816 1.421", "In 1.644 5.107 0.509", "In 2.228 0.895 10.598", "In 13.153 3.385 11.562", "In 7.451 11.296 7.806", "In 11.388 4.384 4.904", "In 7.069 6.188 10.512", "In 4.131 11.267 11.141", "In 9.885 13.030 9.825", "In 12.914 6.968 7.010", "In 5.442 4.102 8.284", "In 1.848 0.138 6.202", "In 1.482 5.167 4.202", "In 4.004 2.772 5.582", "In 4.682 11.091 4.937", "In 4.080 11.491 7.925", "In 0.738 10.400 11.765", "In 7.723 6.124 3.089", "In 5.051 1.103 9.362", "In 5.565 8.441 8.256", "In 2.889 5.975 7.435", "In 12.496 9.252 4.729", "In 0.152 10.566 1.654", "In 12.069 12.769 4.395", "In 2.373 8.234 3.212", "In 5.491 8.824 2.312", "In 10.008 1.934 3.108", "In 13.137 2.656 2.279", "In 2.468 8.799 9.320", "In 7.800 3.182 5.278", "In 10.491 10.362 7.011", "In 5.163 0.675 13.034", "In 12.485 0.957 8.359", "In 9.938 6.784 8.655", "In 5.591 0.569 3.479", "In 9.163 7.316 12.894", "In 8.186 11.868 4.327", "In 9.960 0.827 6.455", "In 11.244 12.848 0.948", "Ga 12.598 7.663 0.057", "Ga 10.668 10.220 12.579", "Ga 6.216 0.826 6.547", "Ga 0.669 11.168 8.309", "Ga 11.536 6.731 3.112", "Ga 1.522 0.362 0.281", "Ga 11.736 9.148 9.576", "Ga 11.374 4.737 0.821", "Ga 3.529 11.261 1.416", "Ga 9.732 1.717 12.460", "Ga 7.229 5.956 6.755", "Ga 11.853 4.308 8.532", "Ga 2.479 9.014 6.235", "Ga 2.359 0.065 3.169", "Ga 7.032 9.057 5.446", "Ga 9.865 4.446 11.179", "Ga 9.781 7.266 5.413", "Ga 12.563 0.162 11.451", "Ga 0.724 3.305 6.416", "Ga 3.798 3.403 11.908", "Ga 7.037 12.115 11.385", "Ga 7.187 2.734 11.350", "Ga 4.054 6.336 10.563", "Ga 9.290 8.841 2.891", "O 4.800 7.686 0.274", "O 11.968 11.717 2.555", "O 2.160 10.487 7.312", "O 6.150 9.874 4.031", "O 7.221 12.938 13.005", "O 2.152 2.185 6.420", "O 1.983 4.024 11.922", "O 10.698 0.226 11.834", "O 12.918 0.833 0.105", "O 2.968 1.251 12.645", "O 11.630 10.960 5.394", "O 6.436 6.088 8.482", "O 9.953 1.246 1.087", "O 2.877 6.726 4.571", "O 11.064 8.497 3.287", "O 9.494 12.148 7.689", "O 10.318 1.576 8.467", "O 5.968 2.076 5.007", "O 10.063 5.936 4.104", "O 8.050 4.352 10.783", "O 7.014 5.234 4.900", "O 4.224 9.938 9.346", "O 0.057 3.422 4.694", "O 3.792 5.229 9.120", "O 1.335 7.090 8.535", "O 12.051 0.553 6.301", "O 8.309 10.383 5.976", "O 10.233 5.466 12.716", "O 3.753 12.586 6.165", "O 8.969 6.545 6.872", "O 6.471 2.723 9.533", "O 12.002 12.667 9.731", "O 3.696 4.149 3.986", "O 0.637 9.304 3.197", "O 9.758 11.417 0.372", "O 8.257 11.736 10.075", "O 8.825 10.542 2.856", "O 10.671 10.224 10.747", "O 8.439 9.208 12.234", "O 1.142 12.587 11.732", "O 4.330 12.010 0.016", "O 7.510 4.072 7.234", "O 5.545 10.263 6.805", "O 3.492 9.477 1.839", "O 12.928 3.809 0.395", "O 8.393 8.051 4.432", "O 0.697 8.968 0.353", "O 6.077 10.523 11.331", "O 12.039 6.396 1.422", "O 3.986 12.152 3.043", "O 7.966 1.488 6.854", "O 5.564 13.180 11.015", "O 12.375 10.160 8.124", "O 1.092 12.773 4.392", "O 4.947 2.065 7.415", "O 6.337 12.626 5.237", "O 3.551 7.991 7.453", "O 10.022 8.992 8.553", "O 12.954 8.644 10.937", "O 11.962 1.201 3.071", "O 4.472 4.826 6.472", "O 1.479 4.106 2.393", "O 3.279 9.527 4.702", "O 11.669 5.261 6.931", "O 1.007 12.958 8.031", "O 3.460 12.718 9.577", "O 8.240 2.770 12.936", "O 8.593 1.576 10.639", "O 3.620 2.413 10.239", "O 11.936 7.234 8.958", "O 12.780 6.155 4.323", "O 10.917 3.054 11.745", "O 2.587 7.372 11.011", "O 4.867 5.074 11.608", "O 11.188 3.854 2.480", "O 0.310 6.306 12.450", "O 5.711 6.944 3.065", "O 1.781 1.409 1.944", "O 6.009 12.822 8.046", "O 1.329 5.088 6.418", "O 0.227 1.625 10.474", "O 7.316 9.420 8.703", "O 2.266 6.880 1.509", "O 8.968 7.134 10.445", "O 11.201 8.180 6.100", "O 1.415 10.499 9.824", "O 3.789 4.229 0.666", "O 10.135 4.547 9.246", "O 8.752 7.436 1.807", "O 8.113 2.732 3.214", "O 7.248 12.819 2.685", "O 3.546 1.381 3.916", "O 6.279 7.582 6.290", "O 5.437 7.620 10.401", "O 0.810 8.323 5.907", "O 6.793 4.832 1.695", "O 5.295 1.767 1.740", "O 1.783 12.019 1.467", "O 12.866 2.934 7.843", "O 12.346 11.127 12.969", "O 9.969 2.876 5.248", "O 9.762 0.063 4.480", "O 7.133 6.703 12.573", "O 10.957 8.471 13.169", "O 5.596 2.626 12.337", "O 12.836 4.754 10.023", "O 6.491 9.903 0.960", "O 2.792 10.037 12.173"], "greatest_shear_stress_from_being_held_cubic_GPa": 1.3}, "network_in_r²SCAN": {"percent_of_atoms_by_their_number_of_bonds": {"In": {"4": 4, "5": 27, "6": 67, "7": 2}, "Ga": {"4": 58, "5": 42}, "O": {"3": 51, "4": 48, "5": 1}}, "bonds'_quartiles_Å": {"In–O": [2.113, 2.163, 2.25], "Ga–O": [1.841, 1.887, 1.945]}, "percent_of_linked_polyhedra_that_share": {"a corner": 72, "an edge": 28, "a face": 0}, "radius_of_a_cell's_widest_void_to_the_nuclei_Å": 2.5, "Bragg_strength": 0.28, "percent_of_crystal-like_atoms": 18, "mean_Bader_charges_e": {"In": 1.95, "Ga": 1.94, "O": -1.3}}, "edge_states_in_HSE06": {"highest_filled": {"atoms_that_it_is_spread_over": 12, "percent_on": {"In": 6, "Ga": 2, "O": 92}}, "lowest_empty": {"atoms_that_it_is_spread_over": 160, "percent_on": {"In": 37, "Ga": 10, "O": 53}}}, "warnings_on_these_values": ["permittivities: soft_polar_mode"], "values": {"gap, in eV": {"r²SCAN": 1.38, "TASK": 2.34, "HSE06": 2.38, "HISS": 3.3, "DD-PBE0": 3.15, "DD-RSH-CAM": 3.83, "G₀W₀ on r²SCAN": 2.75}, "valence edge against a reference at the O atoms, in eV": {"r²SCAN": -10.39, "TASK": -10.94, "HSE06": -11.13, "HISS": -12.13, "DD-PBE0": -11.6, "DD-RSH-CAM": -12.3}, "conduction edge against a reference at the O atoms, in eV": {"r²SCAN": -9.01, "TASK": -8.59, "HSE06": -8.75, "HISS": -8.83, "DD-PBE0": -8.44, "DD-RSH-CAM": -8.46}, "electron's effective mass, in m₀": {"r²SCAN": 0.214, "TASK": 0.264, "HSE06": 0.235}, "optical permittivity ε∞": {"r²SCAN": 4.22, "DD-PBE0": 3.86}, "ions' part of the static permittivity": {"r²SCAN": 12.1}, "density, in g/cm³": {"r²SCAN": 6.42}, "mean In–O bond, in Å": {"r²SCAN": 2.191}, "mean Ga–O bond, in Å": {"r²SCAN": 1.904}, "mean number of bonds of In": {"r²SCAN": 5.67}, "mean number of bonds of Ga": {"r²SCAN": 4.42}, "mean number of bonds of O": {"r²SCAN": 3.5}}, "ageing_in_r²SCAN": {"trials": 396, "of_which_lowered_the_cell": 0, "lower_forms_taken": 0, "each_cell's_fall_in_energy_eV": [0.0], "like_trials_afterwards_at_random_sites": 24, "falls_of_over_0.04_eV_in_those": []}, "note_on_the_runs": "A run of the ageing, or of its test, holds dozens to hundreds of relaxations, of which only the longest gives the steps and atoms below. A figure in a warning there is one run's.", "run_times": ["anneals by molecular dynamics, and relaxations with a learned potential, and not DFT, 7 runs (180 atoms): 178 to 1,066 s each on one shared H100.", "r²SCAN relaxation of the atoms and the volume, in our DFT code (180 atoms): 47 s on 16 vCPUs (AMD EPYC).", "r²SCAN relaxations that age the cell, in our DFT code, 2 runs (179 atoms): 314 to 1,217 s each on one H200.", "permittivities by perturbation theory, in r²SCAN and then DD-PBE0, in our DFT code (180 atoms): 196 s on one H200.", "single points in r²SCAN, TASK, HSE06, HISS, DD-PBE0, DD-RSH-CAM, with the search for lower states, in our DFT code (180 atoms): 241 s on one H200.", "G₀W₀ on r²SCAN, in our DFT code (180 atoms): 42 s on one H200.", "effective masses by perturbation theory, in r²SCAN, TASK and HSE06, in our DFT code (180 atoms): 26 s on one H200.", "r²SCAN relaxations that test the cell's ageing, in our DFT code (179 atoms): 116 s on one H200."]}